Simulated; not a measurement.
{"formula": "BaMo(PO4)2", "space_group": "P-1", "property": "surface energy and band edges", "of": {"face": "(0 0 1)", "termination": "half a plane of Ba, with O at 0.88 Å beneath it as cut"}, "method": {"name": "r²SCAN+U (U = 2.7 eV on Mo) on a slab", "program": "dft"}, "notes": ["Those differ slightly, which adds to the error of any difference between the runs, and can by itself fail a check.", "The cut leaves half of one plane on each side, and a face that ends in a whole plane can have very different values.", "The cut breaks 23.0 Ba–O (2.79 to 3.17 Å) bonds per nm², for the two new faces together.", "In the slab, the orbitals that have a U started from the crystal's own filling. The free atoms were slightly shaken. The outer ions' other fillings weren't searched, and one may lie lower.", "The slab is bare and stoichiometric. A learned potential (PET-OMat) chose its cut and starting positions, from which r²SCAN+U relaxed it.", "The remaining notes are on the crystal's structure and ground state.", "The gap in r²SCAN+U may be too narrow, but a U on Mo or W can also open a gap in a crystal that is really a metal.", "r²SCAN+U can choose the wrong magnetic order, or give one to a crystal that really has none.", "With a U, an order of the d orbitals can distort a crystal far more than it really does."], "caution": "Some of these results are doubtful; see the notes after them.", "structure": {"cell": {"a": 4.881, "b": 4.901, "c": 7.862, "alpha": 85.58, "beta": 86.2, "gamma": 65.49}, "sites": [["Ba", "1a", 0, 0, 0], ["Mo", "1b", 0, 0, 0.5], ["P", "2i", 0.3691, 0.3729, 0.2896], ["O", "2i", 0.2295, 0.2437, 0.4383], ["O", "2i", 0.2504, 0.714, 0.3097], ["O", "2i", 0.2833, 0.7744, 0.6886], ["O", "2i", 0.3079, 0.3168, 0.1127]], "relaxed_in": "r²SCAN+U (U = 2.7 eV on Mo)", "starting_structure": "a measured one from the Crystallography Open Database", "slab": {"atoms": 96, "thickness_A": 15.7, "surface_cell": {"a": 9.8, "b": 9.76, "gamma": 65.5}}}, "values": {"surface_energy_J_per_m2": null, "ionisation_energy_eV": null, "electron_affinity_eV": null}, "ground_state": {"method": "r²SCAN+U", "program": "dft", "energy_above_hull_meV_per_atom": 0, "magnetic_order": "antiferromagnetic"}, "notes_on_the_results": {"notes": ["The slab, or the cell that it's set against, may not have kept the crystal's state of spins and orbitals. So its figures are unreliable, and none is given as a value.", "The remaining notes are on the crystal's structure and ground state.", "The crystal's relaxation began in space group C2/m with 12 atoms in the primitive cell, and didn't keep that symmetry."], "on_the_method": {"known_error": "None applies, since it gives no value."}}, "run_times": {"this_property": ["The learned potential PET-OMat, first guess at the structure, which DFT may not use (24 atoms): 17 s on 4 vCPUs (AMD EPYC).", "The learned potential PET-OMat, screening and relaxations of candidate slabs, 3 runs (at most 96 atoms): from 3.0 min (1 face) to 13 min (13 faces) on 16 vCPUs (AMD EPYC), summing to 23 min.", "r²SCAN+U relaxation in a fixed cell, 7 runs (spin-polarised): from 69 s (24 atoms, 54 k-points, 7 steps) to 5.0 min (96 atoms, 4 k-points, cell with vacuum, 8 steps) on 16 vCPUs (AMD EPYC), summing to 23 min.", "r²SCAN+U single point, 8 runs (spin-polarised): from 14 s (24 atoms, 54 k-points) to 3.9 min (120 atoms, 9 k-points, cell with vacuum) on 16 vCPUs (AMD EPYC), summing to 12 min.", "r²SCAN+U single point with band energies, 2 runs (spin-polarised): 16 s (24 atoms, 32 k-points, bands at 1 k-point) and 8.0 min (120 atoms, 9 k-points, bands at 14 k-points, cell with vacuum) on 16 vCPUs (AMD EPYC).", "HSE06 single point with band energies (24 atoms, 32 k-points, bands at 2 k-points, spin-polarised): 90 s on 16 vCPUs (AMD EPYC).", "PBEsol+U single point, 2 runs (24 atoms, 12 k-points, spin-polarised): 12 to 16 s each on 4 vCPUs (AMD EPYC).", "PBEsol+U search for the lowest filling of the orbitals (24 atoms, 12 k-points, spin-polarised, light settings): 65 s on 4 vCPUs (AMD EPYC).", "HSE06 single point with band energies (24 atoms, 32 k-points, bands at 2 k-points, spin-polarised): 13 min on 16 vCPUs (AMD EPYC).", "HSE06 single point (72 atoms, 4 k-points, spin-polarised, cell with vacuum): 75 min on 32 vCPUs (AMD EPYC).", "Together these used 62 vCPU-hours.", "These runs were for 3 cuts of its faces together."]}}